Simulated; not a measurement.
{"formula": "Na4MgSi2Se6", "space_group": "C2", "property": "Seebeck coefficient against doping and temperature", "of": {"carriers": "holes"}, "method": {"name": "Boltzmann equation at a constant relaxation time, on r²SCAN's bands with spin–orbit coupling", "program": "The DFT code and BoltzTraP2 26.3.1", "known_error": "In our only tests with gaps over 1 eV in r²SCAN, on three oxides and TiCoSb, whose gaps reach 2.2 eV, it fell short of all 14 measured coefficients, typically by a third."}, "notes": ["BoltzTraP2 interpolated the bands from 422 k-points that symmetry leaves distinct, and misses further points near the edges by about 1 meV.", "Each mass is that of one parabolic band with as many holes and the same conductivity or Seebeck coefficient.", "The values without an axis are for grains of all orientations side by side. In so low a symmetry the axes are the conductivity's principal ones, which are found anew at each doping and temperature.", "While one sign of carrier conducts, the coefficient depends on how the relaxation time changes with energy, and not on its length. The second set of values has scattering in proportion to the density of states, which in doped crystals missed measurements by more, nearly always falling short, and sometimes had the wrong sign.", "The highest power factor is sought among the dopings of 10¹⁷ to 10²¹ per cm³ that give the coefficient the carriers' own sign, and leave the Fermi level within 0.5 eV of the gap.", "Doping only moves the Fermi level in the static crystal's bands, which is crude at 10²¹ per cm³. Phonon drag and polarons are left out, and whether the crystal can be so doped or so heated isn't calculated.", "The remaining notes are on the crystal's structure and ground state.", "The gap in r²SCAN is typically 20 to 30% too narrow, by our tests."], "structure": {"cell": {"a": 7.655, "b": 11.856, "c": 7.052, "beta": 106.79}, "sites": [["Na", "2a", 0, 0, 0], ["Na", "2a", 0, 0.3125, 0], ["Na", "2a", 0, 0.6369, 0], ["Na", "2b", 0, 0.4664, 0.5], ["Mg", "2b", 0, 0.8257, 0.5], ["Si", "4c", 0.1584, 0.1507, 0.5543], ["Se", "4c", 0.2298, 0.9856, 0.7305], ["Se", "4c", 0.2313, 0.8041, 0.2553], ["Se", "4c", 0.2355, 0.6598, 0.7153]], "relaxed_in": "r²SCAN", "starting_structure": "a calculated one from the Materials Project"}, "values": {"net_doping_per_cm3": [1e+18, 1e+19, 1e+20, 1e+21], "seebeck_coefficient_microvolt_per_K": {"300 K": [656, 458, 267, 102], "600 K": [735, 537, 340, 146], "900 K": [769, 570, 372, 175]}, "seebeck_coefficient_with_scattering_by_density_of_states_microvolt_per_K": {"300 K": [575, 378, 191, 73], "600 K": [693, 495, 300, 130], "900 K": [743, 544, 347, 158]}, "seebeck_coefficient_by_axis_microvolt_per_K": {"best conducting": {"300 K": [663, 465, 273, 107], "600 K": [736, 538, 340, 143], "900 K": [761, 563, 364, 163]}, "second": {"300 K": [637, 439, 246, 86], "600 K": [727, 529, 332, 148], "900 K": [775, 577, 379, 188]}, "third": {"300 K": [681, 483, 289, 108], "600 K": [760, 562, 365, 175], "900 K": [816, 617, 420, 229]}}, "conductivity_over_relaxation_time_1e18_per_ohm_m_s": {"300 K": [0.012, 0.12, 1.1, 8.9], "600 K": [0.0086, 0.086, 0.84, 7.3], "900 K": [0.0069, 0.069, 0.68, 6.1]}, "conductivity_over_relaxation_time_by_axis_1e18_per_ohm_m_s": {"best conducting": {"300 K": [0.024, 0.24, 2.3, 19], "600 K": [0.018, 0.18, 1.7, 15], "900 K": [0.014, 0.14, 1.4, 12]}, "second": {"300 K": [0.01, 0.1, 0.96, 6.2], "600 K": [0.0065, 0.065, 0.63, 5.2], "900 K": [0.0052, 0.051, 0.51, 4.5]}, "third": {"300 K": [0.002, 0.02, 0.2, 1.8], "600 K": [0.0017, 0.017, 0.17, 1.6], "900 K": [0.0016, 0.016, 0.16, 1.6]}}, "fermi_level_below_the_valence_band_top_eV": {"300 K": [-0.13, -0.07, -0.01, 0.08], "600 K": [-0.33, -0.21, -0.09, 0.05], "900 K": [-0.55, -0.37, -0.19, 0.01]}, "conductivity_mass_in_electron_masses": {"300 K": [2.3, 2.4, 2.5, 3.2], "600 K": [3.3, 3.3, 3.3, 3.9], "900 K": [4.1, 4.1, 4.1, 4.6]}, "seebeck_mass_in_electron_masses": {"300 K": [3.5, 3.5, 3.6, 3.7], "600 K": [3.3, 3.3, 3.2, 2.9], "900 K": [2.8, 2.8, 2.8, 2.6]}, "highest_power_factor_over_relaxation_time_1e10_W_per_m_K2_s": {"300 K": 11, "600 K": 17, "900 K": 19}, "doping_at_that_power_factor_per_cm3": {"300 K": 4e+20, "600 K": 6e+20, "900 K": 8e+20}, "seebeck_coefficient_at_that_power_factor_microvolt_per_K": {"300 K": 158, "600 K": 185, "900 K": 191}, "gap_of_these_bands_eV": 3.25}, "ground_state": {"method": "r²SCAN", "program": "dft", "energy_above_hull_meV_per_atom": 0, "magnetic_order": "none"}, "notes_on_the_results": {"notes": ["The bands have a gap of 3.25 eV, against a gap of 3.30 eV without spin–orbit coupling.", "Within 0.3 eV of their top, the valence bands have maxima at a point near k = (0.33, 0, 0.1) (2 valleys, in one spin–orbit branch), at a point near k = (0.35, 0.02, 0.03) (2 valleys, in one spin–orbit branch, 0.05 eV lower), at a point near k = (0.5, 0, −0.62) (2 valleys, in one spin–orbit branch, 0.22 eV lower), at a point near k = (0.43, 0, 0.37) (2 valleys, in one spin–orbit branch, 0.24 eV lower) and further off at other points. Here k is in the reciprocal axes of the conventional cell. Valleys with a barrier of under 15 meV between them count as one. Where the coupling parts the spins, a valley that is named for a point may lie beside it."]}, "run_times": {"this_property": ["r²SCAN+SOC single point with band energies, 4 runs (13 atoms, 30 k-points): from 74 s (bands at 48 k-points) to 3.6 min (bands at 154 k-points) on 16 vCPUs (Intel Xeon), summing to 8.2 min.", "BoltzTraP2, band interpolation and Boltzmann transport (13 atoms, 26 bands, 422 irreducible k-points): 5 s on 4 vCPUs (AMD EPYC).", "BoltzTraP2, band interpolation and search for valleys (13 atoms, 26 bands, 422 irreducible k-points): 2 s on 4 vCPUs (AMD EPYC).", "Together these used 2.2 vCPU-hours."]}}